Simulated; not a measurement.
{"formula": "Ba2Au4ZnGa3", "space_group": "P-4m2", "property": "relaxed structure and formation energy", "method": {"name": "r²SCAN", "program": "our DFT code", "known_error": "On alloys and other crystals with few anions or none in our tests, it missed measured formation enthalpies by 0.05 eV per atom and volumes by 1.5% on average. Its competing phases and elements may have used any of our builds. Put on one zero, their energies agreed within 0.13 meV per atom in nine of ten, but about one magnetic run in fifty ended in another state."}, "notes": ["A learned potential took the relaxation's first steps, and DFT finished it. No distortion of lower symmetry was looked for, except any that an order of spins or orbitals brings, so the crystal may be unstable against one.", "The values with spin–orbit coupling rest on a further run, with no atom moved. All the others leave it out. In our tests on six compounds, our DFT code and VASP differed by 0.01 eV per atom on average in the coupling's effect on the formation energy.", "The hull is built from a list of measured and predicted phases of these elements, in the same method. Most of those were relaxed by a learned potential and then loosely by DFT, which in a few left the potential's cell as it was.", "In our tests the cohesive energies of 22 transition metals missed by 0.4 eV per atom on average, and a compound carries its elements' errors in proportion.", "The states at the Fermi level are averaged over about 0.1 eV.", "A label such as Au1 counts that element's sites, in the structure's order.", "The formation energy is relative to bcc Ba, fcc Au, hcp Zn and α-Ga.", "Our list of phases has no other structure of this formula, so none was compared."], "structure": {"cell": {"a": 4.704, "c": 10.291}, "sites": [["Ba", "2g", 0, 0.5, 0.2521], ["Au", "1a", 0, 0, 0], ["Au", "1b", 0.5, 0.5, 0], ["Au", "2g", 0, 0.5, 0.622], ["Zn", "1c", 0.5, 0.5, 0.5], ["Ga", "1d", 0, 0, 0.5], ["Ga", "2g", 0, 0.5, 0.8804]], "relaxed_in": "r²SCAN", "before_relaxation": {"source": "a calculated one from the Alexandria database", "space_group": "P-4m2", "cell": {"a": 4.756, "c": 10.443}, "sites": [["Ba", "2g", 0, 0.5, 0.252], ["Au", "1a", 0, 0, 0], ["Au", "1b", 0.5, 0.5, 0], ["Au", "2g", 0, 0.5, 0.6231], ["Zn", "1c", 0.5, 0.5, 0.5], ["Ga", "1d", 0, 0, 0.5], ["Ga", "2g", 0, 0.5, 0.88]]}}, "values": {"formation_energy_eV_per_atom": -0.607, "energy_above_hull_meV_per_atom": 10, "cohesive_energy_eV_per_atom": 3.38, "band_gap_eV": 0.0, "states_at_fermi_level_per_eV_per_atom": 0.61, "unenhanced_sommerfeld_coefficient_mJ_per_K2_per_mol_of_atoms": 1.44, "density_g_per_cm3": 9.75, "volume_Å3_per_atom": 22.77, "magnetic_order": "none", "formation_energy_with_spin_orbit_eV_per_atom": -0.619, "band_gap_with_spin_orbit_eV": 0.0, "states_at_fermi_level_with_spin_orbit_per_eV_per_atom": 0.59, "dimensions_of_bonding": 3, "is_polar": false, "nearest_neighbours_Å": {"Au–Ga": 2.65, "Au–Zn": 2.67, "Ba–Zn": 3.47}, "neighbours": {"Ba": "2 Zn at 3.47 Å, 7 Ga (2 at 3.47, 4 at 3.60 and 1 at 3.83 Å) and 9 Au (4 at 3.50, 4 at 3.57 and 1 at 3.81 Å)", "Au1 and Au2": "4 Ga at 2.65 Å, 4 Au at 3.33 Å and 4 Ba at 3.50 Å", "Au3": "3 Ga (1 at 2.66 and 2 at 2.67 Å), 2 Zn at 2.67 Å and 4 Ba at 3.57 Å", "Zn": "4 Au at 2.67 Å, 4 Ga at 3.33 Å and 4 Ba at 3.47 Å", "Ga1": "4 Au at 2.67 Å, 4 Zn at 3.33 Å and 4 Ba at 3.47 Å", "Ga2": "5 Au (4 at 2.65 and 1 at 2.66 Å) and 5 Ba (4 at 3.60 and 1 at 3.83 Å)"}, "lowest_mixture_of_other_formulas": [{"formula": "BaAu2Ga2", "space_group": "P4/nmm", "share_of_atoms": 0.375, "formation_energy_eV_per_atom": -0.625, "structure_is_by_analogy": true}, {"formula": "BaAu3Zn2", "space_group": "Cmcm", "share_of_atoms": 0.3, "formation_energy_eV_per_atom": -0.575, "structure_is_from": "OQMD"}, {"formula": "BaAuGa3", "space_group": "Cmcm", "share_of_atoms": 0.25, "formation_energy_eV_per_atom": -0.594, "structure_is_by_analogy": true}, {"formula": "BaAu2", "space_group": "P6/mmm", "share_of_atoms": 0.075, "formation_energy_eV_per_atom": -0.816, "structure_is_from": "the Materials Project"}], "energy_above_that_mixture_meV_per_atom": 10}, "notes_on_the_results": {"notes": ["No lower state came from starting with parallel spins."]}, "run_times": {"relaxation_and_ground_state": ["The learned potential PET-MAD, first guess at the structure, which DFT may not use (10 atoms): 11 s on 4 vCPUs (AMD EPYC).", "Our DFT code, r²SCAN single point, 5 runs (10 atoms): from 15 s (144 k-points, light settings) to 31 s (384 k-points) on 4 vCPUs (AMD EPYC), summing to 2.0 min.", "Our DFT code, r²SCAN relaxation (10 atoms, 192 k-points, 6 steps): 15 s on 16 vCPUs (AMD EPYC).", "Our DFT code, r²SCAN single point with band energies (10 atoms, 196 k-points, bands at 121 k-points): 17 s on 16 vCPUs (AMD EPYC).", "Our DFT code, r²SCAN single point with density of states (10 atoms, 72 k-points, 576-point k-mesh for the density of states): 39 s on 4 vCPUs (AMD EPYC).", "Our DFT code, r²SCAN+SOC single point with density of states (10 atoms, 72 k-points, 576-point k-mesh for the density of states): 35 s on 16 vCPUs (AMD EPYC).", "Together these used 29 vCPU-minutes."]}}